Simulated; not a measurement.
{"formula": "Ba2SiO4", "space_group": "Pnma", "property": "lattice thermal conductivity", "of": {"temperature_K": 600}, "method": {"name": "the phonons' Boltzmann equation with three-phonon, four-phonon and isotope scattering, and wave-like tunnelling between branches, on forces from r²SCAN", "program": "The DFT code, phono3py 4.13 and FourPhonon 1.3, with our own scripts for the force constants", "known_error": "In our tests near 300 K, some in PBEsol, crystals that were too anharmonic for this method or had imaginary modes came out at 0.3 to 4 times the measured value."}, "notes": ["The crystal is taken as perfectly ordered, and any mixing of its elements on one kind of site, as in a solid solution, would usually lower the conductivity, and greatly if their masses differ widely.", "Wavevectors q are in the reciprocal axes of the conventional cell.", "The remaining notes are on the crystal's structure and ground state.", "The gap in r²SCAN is typically 20 to 30% too narrow, by our tests."], "caution": "Some of these results are doubtful; see the notes after them.", "structure": {"cell": {"a": 7.521, "b": 5.802, "c": 10.257}, "sites": [["Ba", "4c", 0.0086, 0.25, 0.1943], ["Ba", "4c", 0.3389, 0.25, 0.9155], ["Si", "4c", 0.272, 0.25, 0.5794], ["O", "4c", 0.194, 0.25, 0.4291], ["O", "4c", 0.4886, 0.25, 0.584], ["O", "8d", 0.1929, 0.0189, 0.6499]], "relaxed_in": "r²SCAN", "starting_structure": "a calculated one from the Materials Project"}, "values": {"conductivity_W_per_m_K": null}, "ground_state": {"method": "r²SCAN", "program": "dft", "energy_above_hull_meV_per_atom": 0, "magnetic_order": "none"}, "notes_on_the_results": {"notes": ["The conductivity isn't settled, since at 600 K the calculated widths of its phonons are on average 11.2% of their frequencies, and we trust this perturbation theory only up to 8%. Without four-phonon scattering, whose calculated rates are unsure once they are so high, the mean width would be 6.2%. The fitted force constants give no imaginary phonon.", "The solution itself came to 0.80 W/(m K), as a mean over directions. That and the figures below may be far off, and count as no values. In our tests, crystals that were too anharmonic mostly came out at 0.4 to 0.9 times their measured conductivities, but CuI at 4 times. The force constants were fitted to the forces in 50 randomly displaced supercells, with Born charges found by perturbation theory with r²SCAN.", "By direction, the solution came to 0.88 W/(m K) along a, 0.83 along b and 0.71 along c.", "The heat capacity is 2.37 MJ/(m³ K). In displacements as large as classical thermal motion's, the cubic forces are 22% of the harmonic ones. The strongest bonds set that figure, which says little of a loosely held atom. Over all the modes, most of which carry little heat, the phonons' widths are on average 11.2% of their frequencies, and would be 6.2% without four-phonon scattering. Four-phonon collisions make 30% of the scattering of those that carry the heat.", "Half of the heat is carried by phonons below 47 cm⁻¹, and nine tenths below 344, in a spectrum that reaches 974 and whose widest gap runs from 531 to 821. Half is carried by free paths of over 4.3 nm, in modes that hold 0.59% of the heat capacity. Half is carried by phonons that are faster than 2.2 km/s, and half by those that live longer than 1.6 ps. These medians follow whichever modes still carry the heat, so more scattering can raise them.", "By frequency, in steps of 100 cm⁻¹ from zero, the shares of the heat are 70, 11, 8, 2, 3 and 2%, with 3% above 600. By branch, counted from the lowest at each wavevector, the first 6 carry 16, 29, 11, 3, 4 and 1%, and the other 78 together 36%.", "These are the 8 modes with the largest shares of the heat on this mesh of 175 wavevectors, each with its number of equivalent wavevectors, its frequency, speed and lifetime, and their joint share: branch 2 at q = (0, 0, 1/5), ×2, 18 cm⁻¹, 2.7 km/s, 20 ps, 5.6%; branch 3 at q = (0, 0, 1/5), ×2, 30 cm⁻¹, 4.3 km/s, 6.2 ps, 4.4%; branch 2 at q = (0, 1/7, 0), ×2, 24 cm⁻¹, 2.8 km/s, 9.8 ps, 4.1%; branch 2 at q = (0, 1/7, 1/5), ×4, 29 cm⁻¹, 2.6 km/s, 6.4 ps, 3.9%; branch 1 at q = (1/5, 0, 0), ×2, 25 cm⁻¹, 2.7 km/s, 8.6 ps, 3.8%; branch 2 at q = (1/5, 0, 1/5), ×4, 30 cm⁻¹, 2.5 km/s, 6.0 ps, 3.5%; branch 3 at q = (1/5, 0, 0), ×2, 47 cm⁻¹, 5.0 km/s, 2.0 ps, 2.9%; branch 2 at q = (1/5, 0, 0), ×2, 25 cm⁻¹, 2.5 km/s, 7.3 ps, 2.8%. The modes nearest Γ also stand for the longer waves that the mesh misses, so their shares, and those of the lowest frequencies, depend on the mesh. The four-phonon rates are sampled at random, so the lifetime and share of a mode that is scattered mostly that way can be far off.", "It would be 26% higher without four-phonon scattering, the same with one isotope of each element, and the same by relaxation times. Tunnelling between modes gives 53% of it, or 0.43 W/(m K), which is left out of the shares of the heat above. Tunnelling isn't calculated again for any figure in grains, with one isotope or without four-phonon scattering. Our own correction for the longest sound waves, which phono3py's mesh samples poorly, gives 8% of the conductivity. In grains of 100 nm, whose walls scatter every phonon, it is 0.77 W/(m K), or 96% as much.", "At 600 K its phonons are strongly damped. Heat then also shifts their frequencies, which is left out, and can change the value by a third or more.", "A separate calculation of its harmonic spectrum, by frozen waves, found no imaginary mode at its own wavevectors."]}, "run_times": {"this_property": ["Drawing of randomly displaced supercells: 2 s on 4 vCPUs (Intel Xeon).", "r²SCAN single point, 50 runs: from 11 s (84 atoms, 3 k-points) to 94 s (140 atoms, 4 k-points) on 16 vCPUs, summing to 25 min.", "r²SCAN single point, 4 runs (84 atoms, 2 k-points): 31 to 37 s each on 4 vCPUs, summing to 2.2 min.", "r²SCAN DFPT permittivity and Born charges with their ground state (28 atoms, 24 k-points, 32-point k-mesh for the field's response in a reduced basis): 4.6 min on 16 vCPUs (AMD EPYC).", "phono3py and FourPhonon, phonon Boltzmann transport with three-phonon scattering and randomly sampled four-phonon processes, after a fit of force constants to given forces (28 atoms, 175 three-phonon q-points): 4.0 min on 16 vCPUs (AMD EPYC).", "Together these used 9.2 vCPU-hours."]}}